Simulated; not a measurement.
{"formula": "Ti3GeC2", "space_group": "P6_3/mmc", "property": "relaxed structure and ground state", "method": {"name": "rev-vdW-DF2", "program": "VASP 6.6.1", "in_general": "The crystal is relaxed with density functional theory in VASP, a plane-wave PAW code, using rev-vdW-DF2, a nonlocal van der Waals functional, with spin. DFT starts from a learned potential's guess (PET-MAD or PET-OMat) where that lies near the starting structure, and from the starting structure too where the guess goes far. A few collinear magnetic orders are tried wherever a moment survives, and the relaxation keeps the starting symmetry unless such an order lowers it. All this is at 0 K, for perfectly ordered crystals, without zero-point energy, spin–orbit coupling or a Hubbard U. VASP gives the energies, forces and stresses, and our own optimiser moves the atoms and the cell, with the stress corrected for the finite cutoff."}, "values": {"volume_Å3_per_atom": 12.21, "density_g_per_cm3": 5.45, "formation_energy_eV_per_atom": -0.926, "band_gap_eV": 0.0, "magnetic_order": "none"}, "structure": {"cell": {"a": 3.085, "c": 17.771}, "sites": [["Ti", "2a", 0, 0, 0], ["Ti", "4f", "1/3", "2/3", 0.1328], ["Ge", "2b", 0, 0, 0.25], ["C", "4f", "1/3", "2/3", 0.5717]], "relaxed_in": "rev-vdW-DF2", "starting_structure": "a calculated one from the Materials Project", "before_relaxation": {"space_group": "P6_3/mmc", "cell": {"a": 3.092, "c": 17.814}, "sites": [["Ti", "2a", 0, 0, 0], ["Ti", "4f", "1/3", "2/3", 0.133], ["Ge", "2b", 0, 0, 0.25], ["C", "4f", "1/3", "2/3", 0.572]]}}, "notes_on_the_results": {"notes": ["Relaxed Ti₃GeC₂: space group P6_3/mmc, 12 atoms in the primitive cell, 12.21 Å³ per atom, 5.45 g/cm³", "Neighbours: Ti1 has 6 C at 2.19 Å and 12 Ti (6 at 2.96 and 6 at 3.08 Å) [TiC₆ octahedron]. Ti2 has 3 C at 2.09 Å, 3 Ge at 2.74 Å and 9 Ti (3 at 2.96 and 6 at 3.08 Å). Ge has 6 Ti at 2.74 Å and 6 Ge at 3.08 Å [anticuboctahedron]. C has 6 Ti (3 at 2.09 and 3 at 2.19 Å) [CTi₆ octahedron, angles 87 to 95°].", "Formation energy: −0.926 eV per atom, from ω-Ti (space group P6/mmm; rev-vdW-DF2 puts this form 11 meV per atom lower than hcp Ti), Ge (space group Fd-3m) and graphite (space group P6_3/mmc).", "Magnetism: no moments. No lower state came from starting with parallel spins.", "Band gap (rev-vdW-DF2): none, so it is a metal. The density of states at the Fermi level, averaged over about 0.1 eV, is 0.31 per eV per atom."]}, "run_times": {"this_calculation": ["VASP, rev-vdW-DF2 single point, 4 runs (12 atoms): from 60 s (36 k-points, spin-polarised, light settings) to 2.5 min (507 k-points) on 16 vCPUs (AMD EPYC), summing to 6.1 min.", "The learned potential PET-OMat, finite-difference Hessian to precondition DFT's relaxation, 2 runs (12 atoms): 7 to 8 s each on 4 vCPUs (Intel Xeon).", "VASP, rev-vdW-DF2 relaxation, 2 runs (12 atoms): 3.5 min (507 k-points, 3 steps) and 6.5 min (200 k-points, 4 steps) on 16 vCPUs.", "VASP, rev-vdW-DF2 single point with band energies (12 atoms, 507 k-points, bands at 90 k-points): 3.4 min on 16 vCPUs (AMD EPYC).", "Together these used 5.2 vCPU-hours."]}}